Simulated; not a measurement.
{"step": "Rh(hfac)(CO)2* + O* → Rh(hfac)(CO)* + CO2*", "abbreviations": {"hfac": "hexafluoroacetylacetonate, C5HO2F6"}, "face": "Rh(211)", "about": "Part of a network of reactions for the thermal atomic layer deposition of Rh on itself. The slab was cut from the crystal at rev-vdW-DF2's lattice (a = 3.811 Å), and is 8.4 Å thick, with its lowest 50% of atoms held. It has (111) terraces three atoms wide, between (100) steps. In rev-vdW-DF2's tests of this slab with Cl, CO and an adatom, a finer k-mesh than the energies' moved an energy of adsorption by up to 0.02 eV (1.3%), a wider cell (where the site was the same) by 0.006 eV (0.4%), and more held layers by 0.03 eV (1.7%), where the percentages are of those energies' mean size. The clean slab has no moment in rev-vdW-DF2, but r²SCAN+rVV10 has a magnetic state that is 2 meV an atom lower, which isn't used.", "method": "Plane-wave PAW DFT in our DFT code. rev-vdW-DF2 made the structures and vibrations, from starts that learned potentials proposed, and r²SCAN+rVV10, optB88-vdW and RPBE are single points on those structures. optB88-vdW is close kin to rev-vdW-DF2, so their agreement shows little, and RPBE has no dispersion, so it binds large fragments too weakly. A star marks what is adsorbed. Each fragment is alone in its cell on a clean face, where a film that grows is crowded and rough. Energies are electronic, with no zero-point energy unless they say so. The slab is Rh120, with its lowest 60 atoms held, in a cell of 1.78 nm² by 25 Å, with a dipole correction. Its k-mesh is 2×2 shifted for structures and 2×2 shifted for energies, which are extrapolated from a Gaussian smearing of 0.2 eV. Each energy had a search for lower electronic states. rev-vdW-DF2's also tested for a magnet, and the other methods have spin only where it found one. Wavenumbers are with the slab held still, so by the reduced mass the stretch of a bond to one of its atoms is too low, by up to about half where that atom is much the lighter. Reactants and products are each at their lowest found, and apart, from runs that aren't among those timed here. For a metal complex that any cycle doses, a whole silane, H2, O2, O3 and N2O, that is only among the forms in which it lands from the gas. Atoms count as bonded within 1.22 times the sum of their covalent radii plus 0.1 Å, and hollows of different stacking aren't told apart.", "search": "The learned potential PET-MAD began 36 scans and 80 guesses with the bonds half made, and refined the lowest, which it also tried at 24 other places. Another learned potential climbed from 32 copies of the lowest tops. DFT tried 2 of the lowest paths, and a lower one may exist. Moves between sites and conformers are taken to be faster than the step. One calculator jumped between all these structures, which is the likely cause of any warning on its trajectory's energy.", "known_errors": ["Against 15 barriers of small molecules on Ru, Rh, Ir and NiAl, derived from measurements (three are those of functionals that match molecular beams, one of them RPBE), the mean absolute error was 0.41 eV (46% of the mean size) in rev-vdW-DF2, 0.50 (55%) in r²SCAN+rVV10, 0.35 (39%) in optB88-vdW and 0.16 (18%) in RPBE. On average rev-vdW-DF2 put the 7 from the gas 0.56 eV (77%) too low, the 5 splittings on the surface 0.29 eV (31%) too low and the 3 recombinations 0.28 eV (22%) too high. In rev-vdW-DF2, 29 differences between them of over 0.2 eV (0.87 on average) were 58% off, and 86% had the right sign. So rev-vdW-DF2 missed our pass mark (0.2 eV and 25%, with differences under 50% off and 85% right in sign). RPBE met it. Trends between faces are barely tested. No measured case had a halogen, a precursor or a large ligand, or was on Mo or a silicide.", "In all 26 whole reactions that were checked against tabulated enthalpies (of metal halides, carbonyls and RuO₄), all four methods put the way from the gaseous precursor to the film too far uphill, by a mean 1.6 to 1.9 eV a molecule (47% to 57% of the mean size). Their spread doesn't show this error, and how it's shared among the steps is unknown.", "A random 162 steps were searched again on PET-MAD alone, about three times as hard and from another seed. In rev-vdW-DF2 its top was over 0.1 eV lower (about 14% of a typical barrier) in 24, and that much higher in 11. Only 10 of the lower ones were converged saddles that lead to the products, and those were at most 0.5 eV lower.", "As a test of the program alone, VASP made r²SCAN+rVV10 single points on the same structures for 1099 steps of smaller fragments without spin. Its barriers differed from our DFT code's by a mean 0.004 eV (0.6% of their mean size), and by at most 0.03."], "outcome": "The top is a saddle that was converged on DFT's forces, with a negative curvature along its mode. DFT relaxations from its two sides gave the structures before and after it. Those could stop at 0.05 eV/Å, so either may be a shelf and no true minimum. It's the highest point of a path of several stages, not all of which DFT followed.", "top_above_the_reactants_eV": {"rev-vdW-DF2": 1.57, "r²SCAN+rVV10": 1.54, "optB88-vdW": 1.63, "RPBE": 1.91, "range": "0.37 eV, 22% of their mean size (0.09 eV without RPBE)"}, "reaction_energy_eV": {"rev-vdW-DF2": 0.28, "r²SCAN+rVV10": 0.13, "optB88-vdW": 0.38, "RPBE": 0.57, "range": "0.44 eV, 129% of their mean size (0.25 eV without RPBE)", "signs": "agree"}, "rates": {"about": "By transition-state theory, at kT/h over the highest in free energy of the top and the two sides, with no tunnelling, diffusion or count of equivalent paths. Where two fragments meet, a constant is per site, and is to be multiplied by both coverages. The adsorbate's atoms vibrate harmonically on a rigid slab, with imaginary modes and those under 50 cm⁻¹ raised to that, which understates the entropy of what is loosely bound.", "°C": [200, 300, 400], "forward": {"rev-vdW-DF2_zero_point_change_to_the_top_eV": -0.04, "rev-vdW-DF2_prefactor_over_the_top_at_300_°C_per_s": "1.8e+12", "log10_rate_constant_per_s": {"rev-vdW-DF2": [-4.1, -1.3, 0.8], "r²SCAN+rVV10": [-3.8, -1.0, 1.0], "optB88-vdW": [-4.8, -1.8, 0.3], "RPBE": [-7.7, -4.2, -1.8], "range": [3.9, 3.2, 2.8], "range_without_RPBE": [1.0, 0.8, 0.7]}}, "backward": {"rev-vdW-DF2_zero_point_change_to_the_top_eV": -0.06, "rev-vdW-DF2_prefactor_over_the_top_at_300_°C_per_s": "9.2e+12", "log10_rate_constant_per_s": {"rev-vdW-DF2": [-0.3, 2.1, 3.7], "r²SCAN+rVV10": [-1.5, 1.1, 2.9], "optB88-vdW": [0.1, 2.4, 4.1], "RPBE": [-0.8, 1.7, 3.4], "range": [1.6, 1.3, 1.2], "range_without_RPBE": [1.6, 1.3, 1.2]}}}, "in_rev-vdW-DF2": {"apart": {"Rh(hfac)(CO)2*": "Rh to 5 Rh; C to 1 Rh (×4); O to 1 Rh", "O*": "O to 2 Rh", "Rh(hfac)(CO)*": "Rh to 5 Rh; C to 1 Rh (×3); O to 1 Rh", "CO2*": "O to 1 Rh; C to 3 Rh; O to 2 Rh"}, "along_the_path": {"before": {"eV_against_the_top_on_the_structures_mesh": -0.84, "parting_Rh1–C2_Å": 1.86, "forming_C2–O20_Å": 3.09, "bonded": "Rh to 5 Rh; C to 1 Rh (×4); O to 1 Rh (×2); O to 2 Rh"}, "top": {"eV_against_the_top_on_the_structures_mesh": 0.0, "parting_Rh1–C2_Å": 1.98, "forming_C2–O20_Å": 1.77, "bonded": "Rh to 5 Rh; C to 1 Rh (×4); O to 1 Rh (×2); O to 2 Rh"}, "after": {"eV_against_the_top_on_the_structures_mesh": -0.59, "parting_Rh1–C2_Å": 2.03, "forming_C2–O20_Å": 1.25, "bonded": "Rh to 5 Rh; C to 1 Rh (×4); O to 1 Rh (×3)"}}, "at_the_top": {"bonds_to_the_slab_Å": {"Rh1–Rh(s)": [2.63, 2.74, 2.75, 2.88, 2.9], "C4–Rh(s)": [1.97], "O6–Rh(s)": [2.12], "C7–Rh(s)": [2.15], "C8–Rh(s)": [2.22], "C10–Rh(s)": [2.13], "O11–Rh(s)": [2.14], "O20–Rh(s)": [1.97, 2.0]}, "own_bonds_Å": {"Rh1–C2": 1.98, "C2–O3": 1.17, "Rh1–C4": 2.02, "C4–O5": 1.18, "O6–C7": 1.33, "C7–C8": 1.46, "C8–C10": 1.46, "Rh1–O11": 2.22, "C10–O11": 1.37, "C10–C12": 1.53, "C12–F13": 1.35, "C12–F14": 1.36, "C12–F15": 1.36, "C7–C16": 1.54, "C16–F17": 1.38, "C16–F18": 1.35, "C16–F19": 1.34, "C2–O20": 1.77}, "bader_charge_e": -1.62, "bader_charges_e": {"Rh1": 0.43, "C2": 1.14, "O3": -1.08, "C4": 0.85, "O5": -1.06, "O6": -0.99, "C7": 0.62, "C8": -0.1, "C10": 0.51, "O11": -1.0, "C12": 1.75, "F13": -0.61, "F14": -0.64, "F15": -0.63, "C16": 1.72, "F17": -0.62, "F18": -0.63, "F19": -0.61, "O20": -0.75}, "work_function_eV": {"clean": 5.14, "with_it": 5.79}, "d_band_centre_of_the_bonded_atoms_when_clean_eV": -1.72, "largest_move_of_a_slab_atom_Å": 0.12, "wavenumbers_cm-1": "439i 36 42 48 51 53 59 64 82 84 99 105 134 147 177 185 194 206 224 231 235 291 299 306 339 353 358 363 368 379 388 427 442 464 483 506 541 558 590 604 630 671 712 758 791 865 954 995 1035 1074 1091 1112 1161 1195 1202 1254 1387 1825 1890 3069", "structure_Å": "Rh1 0.00 0.00 1.02; C2 -0.21 -1.51 2.28; O3 0.14 -1.86 3.34; C4 -1.37 1.24 1.83; O5 -1.43 1.76 2.88; O6 1.73 2.65 1.42; C7 2.98 2.58 1.86; C8 3.80 1.38 1.98; H9 4.66 1.48 2.64; C10 3.41 -0.01 1.74; O11 2.19 -0.32 1.19; C12 3.78 -0.98 2.87; F13 3.05 -0.73 3.98; F14 3.55 -2.27 2.53; F15 5.09 -0.86 3.21; C16 3.33 3.68 2.88; F17 2.99 4.93 2.40; F18 4.64 3.73 3.19; F19 2.64 3.51 4.02; O20 -1.22 -2.73 1.49; Rh(s) -0.17 1.56 -1.40; Rh(s) 0.36 -1.12 -1.45; Rh(s) 2.23 0.63 -0.73; Rh(s) -2.33 1.13 0.11; Rh(s) -1.87 -1.56 0.03; Rh(s) 1.72 3.29 -0.60; Rh(s) 4.18 2.46 0.08; Rh(s) 4.67 -0.22 0.05; Rh(s) -1.23 -4.17 0.10"}}, "notes": ["Whatever has over nine atoms other than H is in a wider cell than the rest. Each energy is taken against its own cell's clean slab."], "run_times": ["a search for a fragment's poses with the learned potential PET-MAD (139 atoms): 3,197 s on 16 vCPUs (Intel Xeon).", "a search for a step's saddles with the learned potential PET-MAD (140 atoms): 10,296 s on 16 vCPUs (Intel Xeon).", "rev-vdW-DF2 search for a saddle and its ends in our DFT code, with the learned potential PET-MAD choosing the steps (140 atoms): 1,960 s on 16 vCPUs (AMD EPYC).", "rev-vdW-DF2 relaxation of a slab in our DFT code (120 atoms): 124 s on 16 vCPUs (AMD EPYC).", "rev-vdW-DF2 single point on a slab in our DFT code, with a search for lower electronic states, 3 runs (120 to 140 atoms): 351 to 678 s each on 16 vCPUs (Intel Xeon).", "r²SCAN+rVV10 single point on a slab in our DFT code, with a search for lower electronic states, 2 runs (120 to 140 atoms): 295 to 332 s each on 16 vCPUs (AMD EPYC).", "optB88-vdW single point on a slab in our DFT code, with a search for lower electronic states, 2 runs (120 to 140 atoms): 85 to 113 s each on 16 vCPUs (AMD EPYC).", "RPBE single point on a slab in our DFT code, with a search for lower electronic states, 2 runs (120 to 140 atoms): 140 to 174 s each on 16 vCPUs (Intel Xeon).", "searches for saddles and their ends with a learned potential, and not DFT (140 atoms): 32 s on one shared H100.", "rev-vdW-DF2 force constants of an adsorbate by finite differences in our DFT code, 4 runs (140 atoms): 1,475 to 3,118 s each on 16 vCPUs (AMD EPYC, Intel Xeon)."]}